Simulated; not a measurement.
{"formula": "PtVO4", "space_group": "I4_1md", "property": "Bader charges", "method": {"name": "r²SCAN, with Bader's analysis of the density", "program": "our DFT code", "known_error": "In our tests on over 100 crystals, our DFT code's and VASP's mean charges of an element differed by 0.01 e in the median, and by about 0.3 e at most, in perchlorates, where our DFT code's match a calculation with all the electrons."}, "notes": ["Sites are numbered by element in the order of the structure's list, and are given only where an element's atoms differ by 0.05 e or more.", "A Bader charge is not an oxidation state: in a salt it's usually smaller, and in an alloy it also counts how the atoms share the space.", "Our own script averages the atoms' charges, and gives any maximum of the density on a bond between two like atoms of a non-metal or metalloid to those atoms.", "The values leave out spin–orbit coupling.", "The remaining notes are on the crystal's structure and ground state.", "r²SCAN can choose the wrong magnetic order, or give one to a crystal that really has none."], "caution": "The crystal's structure or ground state is in some doubt; see the notes after the results.", "structure": {"cell": {"a": 6.37, "c": 6.118}, "sites": [["Pt", "4a", 0, 0, 0], ["V", "4a", 0, 0, 0.4966], ["O", "8b", 0, 0.3026, 0.5043], ["O", "8b", 0, 0.3102, 0.9894]], "relaxed_in": "r²SCAN", "starting_structure": "a calculated one from the Open Quantum Materials Database"}, "values": {"mean_charges_e": {"Pt": 1.74, "V": 2.21, "O": -0.99}, "charges_of_unlike_sites_e": {"O1": -1.03, "O2": -0.94}, "mean_basin_volumes_Å3": {"Pt": 12.2, "V": 7.0, "O": 10.7}}, "ground_state": {"method": "r²SCAN", "program": "our DFT code", "energy_above_hull_meV_per_atom": 36, "magnetic_order": "antiferromagnetic"}, "notes_on_the_results": {"notes": ["The remaining notes are on the crystal's structure and ground state.", "Without a U, the gap in r²SCAN of a compound with moments on an open d shell can be several times too narrow."]}, "run_times": {"this_property": ["Our DFT code, r²SCAN single point with Bader charges (24 atoms, 180 k-points, spin-polarised): 38 s on 16 vCPUs (AMD EPYC)."]}}